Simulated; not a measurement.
{"material": "amorphous Al₂O₃", "defect": "Au in place of Al", "method": "These results are calculated by density functional theory, in the hybrid HSE06 unless a key names another functional. The film is modelled by 6 periodic cells, with no surface, which were chosen from 8 for a low energy and a wide gap. First the learned potential PET-MAD-S 1.6 quenched them from the melt at about 60 K/ps, with springs to keep hot anions from pairing. r²SCAN then aged each by keeping whichever of over 100 local disturbances lowered it, and r²SCAN+rVV10 relaxed it to zero stress. Plain r²SCAN then relaxed its atoms once more. Each site is a random Al atom of a cell. The film only relaxes about the defect, and isn't melted or annealed with it, so an impurity that was there during growth may be bonded otherwise. Our plane-wave PAW DFT code relaxed each charge at fixed volume and spin, first in r²SCAN (500 eV) from distorted starts and from the neighbouring charges' structures, and then in HSE06 (450 eV) from the best of those, at the k-point (¼, ¼, ¼), with Γ too for the band edges. Spin–orbit coupling and zero-point motion are left out. Charged cells have Kumagai and Oba's correction, and vertical levels that of Gake et al., both in our own code, with the film's dielectric constants from perturbation theory in r²SCAN, at Γ in one to three of its cells.", "known_error": "In our tests, mostly on vacancies, H and main-group guests in oxides and nitrides, a site's thermodynamic level in HSE06 moved by 0.05 eV in VASP at the same structures (root mean square), by 0.2 in a cell four times as large, and by 0.2 with 60% more starts, which moved a mean of six sites by 0.1. Most hardly moved, and a few by 1 eV or more. Those starts moved HSE06's vertical levels by 0.4 eV, and formation energies in both HSE06 and r²SCAN by 0.2, apart from two sites in Si₃N₄. Where we compared them, HSE06's gaps of such cells lay from about 1.5 eV under measured ones (SiO₂ and AlN) to about 1 over (Nb₂O₅), so whether a level near an edge is in a real film's gap isn't settled.", "check_against_measurements": "In HSE06, eleven vertical levels in amorphous oxides were 0.9 eV from measured absorption, photoemission and detrapping energies (root mean square), which misses our bar of 0.6, though an absorption also has the attraction that these leave out. The error in a change was 1.2 eV, against 2.1 for predicting none. HSE06's thermodynamic levels in two silicate glasses failed against redox potentials in melts: under 80% of pairs were in order, and changes were worse than predicting none. A melt compensates each charge and these cells don't, and the errors follow the defect's charge, by about 1 eV for each unit.", "definitions": "A level is the Fermi level at which two relaxed charges are equal in energy, whatever barrier lies between them. A vertical level keeps the atoms of its first charge, and has no attraction between electron and hole. Each method's edges are its own highest filled and lowest empty levels of the same cell with nothing added. They can be tail states, and they and the film's own traps can lie on the miscoordinated atoms that a fast quench leaves. U is the level at which a charge gains an electron less that at which it loses one. It is given only at sites where every carrier is on or beside the defect, and the spin on the Au changes in both steps with no bond between anions made or broken, so its mean needn't be the difference of the mean levels. A carrier counts as spread if under about half of it lies in a sphere of 15 atoms' volume. So small a cell can't hold a shallow, hydrogen-like state. A state with no unpaired electron is spin-restricted. Each method has its own state of each charge, which is the lowest that it found, except that one with a spread carrier has to be 0.7 eV lower to count, and one with a carrier trapped elsewhere 0.5 eV. Charges that weren't tried can be lower, as the film itself can trap further carriers. A bond is any contact within 0.45 Å of the covalent radii's sum that no third atom bridges at over 80°. Formation energies have the Fermi level at the method's own valence edge, and exchange atoms with fcc Au and fcc Al. They leave out what the glass itself gained, where undoing the defect shows a gain. If the Au held all the change, its formal valence would be the charge plus 3. An atom's spin or share is that in its Voronoi cell.", "charges_tried": ["+1", "0", "−1", "−2"], "site": "4 of 6", "place_angstrom": [7.0, 4.53, 1.14], "bonds_of_the_Al_that_was_there_in_r2scan": "O at 1.71, O at 1.74, O at 1.75, O at 1.81 Å", "the_host_cells_atoms_by_number_of_bonds_in_r2scan": {"Al": {"4": 21, "5": 19, "6": 4}, "O": {"2": 3, "3": 55, "4": 8}}, "structure_before_relaxing_made_from_the_r2scan_host": {"lattice_angstrom": [[10.424, -0.027, -0.093], [-0.027, 10.313, 0.183], [-0.093, 0.183, 10.787]], "positions_angstrom": {"Al1": [9.85, 7.89, 7.23], "Al2": [8.38, 10.27, 3.46], "Al3": [8.18, 6.14, 5.24], "Al4": [0.93, 5.05, 7.98], "Al5": [5.69, 5.9, 3.45], "Al6": [1.79, 2.8, 6.66], "Al7": [2.08, 7.62, 9.2], "Al8": [0.08, 8.21, 1.06], "Al9": [9.79, 3.28, 1.02], "Al10": [8.71, 2.98, 4.95], "Al11": [10.12, 2.55, 9.22], "Al12": [8.47, 6.77, 2.45], "Al13": [10.08, 0.54, 0.66], "Al14": [3.24, 4.98, 10.33], "Al15": [7.33, 9.26, 1.21], "Al16": [2.07, 2.69, 1.3], "Al17": [3.7, 8.1, 3.71], "Al18": [0.57, 10.31, 8.27], "Al19": [4.55, 8.71, 7.82], "Al20": [1.11, 3.77, 4.0], "Al21": [7.27, 2.22, 7.83], "Al22": [0.56, 6.94, 4.16], "Al23": [3.09, 0.66, 7.78], "Al24": [1.94, 8.87, 6.0], "Al25": [5.42, 0.74, 9.89], "Al26": [2.8, 9.81, 0.2], "Al27": [8.32, 0.25, 6.35], "Al28": [4.83, 7.76, 10.85], "Al29": [5.78, 5.76, 9.36], "Al30": [1.36, 9.85, 2.83], "Al31": [8.49, 5.01, 8.98], "Al32": [4.83, 2.98, 2.82], "Al33": [5.96, 4.3, 5.68], "Al34": [7.58, 2.14, 2.01], "Al35": [8.29, 9.9, 9.42], "Al36": [4.92, 10.07, 2.38], "Al37": [0.58, 5.84, 0.12], "Al38": [6.44, 8.54, 5.09], "Al39": [7.16, 7.53, 7.83], "Al40": [3.32, 6.19, 6.44], "Al41": [2.79, 5.4, 2.52], "Al42": [4.75, 3.17, 8.2], "Al43": [2.83, 1.24, 3.98], "O44": [5.56, 4.17, 3.92], "O45": [1.97, 10.01, 4.57], "O46": [4.52, 1.31, 3.33], "O47": [7.72, 4.46, 5.35], "O48": [6.88, 5.97, 2.14], "O49": [10.33, 3.52, 5.09], "O50": [4.58, 10.24, 8.76], "O51": [5.96, 8.41, 6.79], "O52": [3.22, 9.2, 2.4], "O53": [8.24, 1.85, 3.64], "O54": [3.39, 2.39, 7.51], "O55": [9.81, 0.73, 9.14], "O56": [4.82, 5.53, 5.99], "O57": [9.09, 9.28, 0.43], "O58": [5.7, 8.5, 1.32], "O59": [8.51, 8.28, 8.72], "O60": [3.24, 8.37, 10.4], "O61": [0.69, 3.5, 2.28], "O62": [7.19, 5.14, 10.3], "O63": [3.4, 7.29, 7.88], "O64": [0.7, 7.7, 10.39], "O65": [2.95, 3.34, 10.73], "O66": [8.33, 1.98, 6.3], "O67": [3.35, 9.64, 6.79], "O68": [8.52, 3.22, 8.68], "O69": [0.81, 8.07, 2.81], "O70": [9.85, 5.92, 7.98], "O71": [3.28, 3.71, 2.51], "O72": [7.43, 0.41, 7.87], "O73": [9.67, 6.57, 1.18], "O74": [8.33, 7.39, 6.39], "O75": [7.07, 5.76, 8.03], "O76": [0.75, 3.31, 8.11], "O77": [4.43, 4.73, 8.86], "O78": [4.77, 5.8, 0.14], "O79": [2.07, 4.93, 6.65], "O80": [6.86, 10.19, 10.44], "O81": [9.73, 9.74, 6.96], "O82": [2.08, 0.24, 9.22], "O83": [9.32, 6.28, 3.92], "O84": [8.41, 3.87, 1.92], "O85": [2.13, 5.55, 0.95], "O86": [8.74, 1.76, 0.73], "O87": [8.11, 8.49, 2.66], "O88": [1.13, 9.77, 0.95], "O89": [5.97, 3.09, 6.9], "O90": [7.7, 9.79, 5.05], "O91": [1.84, 5.76, 9.33], "O92": [1.09, 8.53, 7.98], "O93": [2.3, 2.68, 4.87], "O94": [6.9, 0.36, 2.12], "O95": [0.58, 2.12, 0.19], "O96": [2.08, 1.26, 2.37], "O97": [9.89, 4.59, 10.34], "O98": [0.5, 7.74, 5.73], "O99": [5.18, 9.02, 3.98], "O100": [2.96, 7.53, 5.2], "O101": [1.43, 1.04, 6.93], "O102": [5.89, 2.27, 9.2], "O103": [5.72, 7.63, 9.23], "O104": [1.58, 5.5, 3.81], "O105": [10.02, 0.15, 2.51], "O106": [4.37, 0.39, 0.47], "O107": [6.69, 6.85, 4.54], "O108": [6.06, 3.04, 1.57], "O109": [4.11, 6.49, 2.99], "Au110": [7.0, 4.53, 1.14]}}, "gap_in_hse06_ev": 5.44, "gap_in_r2scan_ev": 4.34, "levels": [{"charges": "+1/0", "above_valence_edge_in_hse06_ev": 0.56, "below_conduction_edge_in_hse06_ev": 4.87, "above_valence_edge_in_r2scan_ev": -0.06}, {"charges": "0/−1", "above_valence_edge_in_hse06_ev": 1.82, "below_conduction_edge_in_hse06_ev": 3.61, "above_valence_edge_in_r2scan_ev": 1.0}, {"charges": "−1/−2", "above_valence_edge_in_hse06_ev": 2.74, "below_conduction_edge_in_hse06_ev": 2.7, "above_valence_edge_in_r2scan_ev": 2.01}], "vertical_levels": [{"from_charge": "+1", "to_charge": "0", "above_valence_edge_in_hse06_ev": 2.03, "below_conduction_edge_in_hse06_ev": 3.4}, {"from_charge": "0", "to_charge": "+1", "above_valence_edge_in_hse06_ev": -0.48, "below_conduction_edge_in_hse06_ev": 5.91, "notes_on_hse06": ["Here it lies within the valence band."]}, {"from_charge": "0", "to_charge": "−1", "above_valence_edge_in_hse06_ev": 3.8, "below_conduction_edge_in_hse06_ev": 1.64}, {"from_charge": "−1", "to_charge": "0", "above_valence_edge_in_hse06_ev": 0.17, "below_conduction_edge_in_hse06_ev": 5.26}, {"from_charge": "−1", "to_charge": "−2", "above_valence_edge_in_hse06_ev": 4.02, "below_conduction_edge_in_hse06_ev": 1.42}, {"from_charge": "−2", "to_charge": "−1", "above_valence_edge_in_hse06_ev": 1.47, "below_conduction_edge_in_hse06_ev": 3.97}], "u_by_charge_in_hse06_ev": {"0": 1.26, "−1": 0.92}, "states_in_hse06": [{"charge": "+1", "unpaired_electrons": 1, "carriers": "on or beside the defect", "lowest_of_the_charges_tried_at_fermi_levels": "below 0.56 eV", "formation_energy_in_r2scan_ev": 10.03, "correction_included_in_hse06_ev": 0.46, "bonds_of_the_added_Au": "O at 1.94, O at 1.94, O at 2.00, O at 2.15, O at 2.19 Å", "atoms_with_most_spin": [{"atom": "O48", "spin": 0.53, "from_the_added_atom_angstrom": 2.2, "bonds": "Al at 1.81, Al at 1.86, Au at 2.19 Å"}, {"atom": "Au110", "spin": 0.26}], "other_minima": [{"uncorrected_energy_over_this_in_hse06_ev": 0.43, "unpaired_electrons": 3}, {"uncorrected_energy_over_this_in_hse06_ev": 0.54, "unpaired_electrons": 3, "carriers": "some trapped elsewhere in the film"}, {"uncorrected_energy_over_this_in_hse06_ev": 1.37, "unpaired_electrons": 3}], "unpaired_electrons_tried_in_either_method": [1, 3], "starts": {"HSE06": 7, "r²SCAN": 20}, "largest_force_ev_per_angstrom": 0.025, "relaxed_positions_of_atoms_that_moved_over_0.15_angstrom": {"Al5": [5.56, 5.83, 3.76], "Al29": [5.79, 5.85, 9.18], "Al32": [4.71, 2.91, 2.97], "O44": [5.52, 4.04, 4.02], "O48": [6.84, 6.02, 2.41], "O56": [4.85, 5.61, 5.75], "O62": [7.32, 5.74, 10.23], "O78": [4.91, 5.69, 0.15], "O84": [8.17, 3.88, 1.74], "O108": [5.89, 2.83, 1.69], "Au110": [6.57, 4.51, 0.84]}}, {"charge": "0", "unpaired_electrons": 0, "carriers": "on or beside the defect", "lowest_of_the_charges_tried_at_fermi_levels": "above 0.56 eV and below 1.82 eV", "formation_energy_in_r2scan_ev": 9.97, "bonds_of_the_added_Au": "O at 1.94, O at 1.96, O at 1.99, O at 2.22, O at 2.35 Å", "other_minima": [{"uncorrected_energy_over_this_in_hse06_ev": 0.36, "unpaired_electrons": 0}, {"uncorrected_energy_over_this_in_hse06_ev": 0.47, "unpaired_electrons": 2}], "unpaired_electrons_tried_in_either_method": [0, 2], "starts": {"HSE06": 5, "r²SCAN": 16}, "largest_force_ev_per_angstrom": 0.013, "relaxed_positions_of_atoms_that_moved_over_0.15_angstrom": {"Al29": [5.78, 5.83, 9.15], "Al32": [4.72, 2.96, 3.0], "O48": [6.94, 6.16, 2.2], "O56": [4.78, 5.46, 6.17], "O62": [7.3, 5.67, 10.18], "O75": [7.07, 5.77, 7.88], "O84": [8.16, 3.83, 1.71], "O107": [6.59, 6.81, 4.66], "O108": [5.87, 2.78, 1.71], "Au110": [6.54, 4.37, 0.73]}}, {"charge": "−1", "unpaired_electrons": 1, "carriers": "on or beside the defect", "lowest_of_the_charges_tried_at_fermi_levels": "above 1.82 eV and below 2.74 eV", "formation_energy_in_r2scan_ev": 10.96, "correction_included_in_hse06_ev": -0.05, "bonds_of_the_added_Au": "O at 1.99, O at 2.01, O at 2.19 Å", "atoms_with_most_spin": [{"atom": "Au110", "spin": 0.54}, {"atom": "O48", "spin": 0.25, "from_the_added_atom_angstrom": 2.2, "bonds": "Al at 1.72, Al at 1.82, Au at 2.19 Å"}], "unpaired_electrons_tried_in_either_method": [1], "starts": {"HSE06": 1, "r²SCAN": 13}, "largest_force_ev_per_angstrom": 0.02, "relaxed_positions_of_atoms_that_moved_over_0.15_angstrom": {"Al2": [8.38, 10.52, 3.54], "Al5": [5.73, 5.73, 3.4], "Al8": [-0.25, 7.98, 1.18], "Al9": [9.98, 3.37, 1.06], "Al10": [8.78, 3.05, 5.1], "Al12": [8.57, 5.94, 2.17], "Al15": [7.4, 9.02, 1.2], "Al16": [2.22, 2.61, 1.3], "Al17": [3.75, 7.96, 3.74], "Al29": [5.75, 5.9, 9.23], "Al31": [8.46, 5.11, 8.85], "Al32": [4.88, 2.81, 3.07], "Al33": [6.01, 4.37, 5.83], "Al34": [7.82, 2.55, 2.18], "Al36": [4.97, 9.91, 2.42], "Al37": [0.75, 5.77, 0.05], "O44": [5.61, 4.05, 4.09], "O46": [4.51, 1.15, 3.51], "O48": [6.79, 5.61, 2.06], "O53": [8.26, 1.97, 3.76], "O55": [9.75, 0.87, 9.02], "O57": [9.17, 9.43, 0.35], "O61": [0.9, 3.46, 2.29], "O62": [7.29, 5.57, 10.15], "O71": [3.44, 3.63, 2.5], "O73": [10.07, 6.09, 1.27], "O75": [7.0, 5.83, 7.85], "O78": [4.73, 5.91, -0.05], "O84": [8.74, 4.07, 2.15], "O85": [2.3, 5.47, 0.89], "O86": [8.85, 1.89, 0.93], "O87": [8.41, 7.73, 1.85], "O94": [7.04, -0.04, 2.26], "O97": [10.02, 4.47, 10.24], "O103": [5.68, 7.75, 9.12], "O108": [6.1, 2.56, 1.85], "Au110": [6.51, 4.04, 0.55]}}, {"charge": "−2", "unpaired_electrons": 0, "carriers": "on or beside the defect", "lowest_of_the_charges_tried_at_fermi_levels": "above 2.74 eV", "formation_energy_in_r2scan_ev": 12.97, "correction_included_in_hse06_ev": 0.42, "bonds_of_the_added_Au": "O at 2.04, O at 2.05 Å", "unpaired_electrons_tried_in_either_method": [0, 2], "starts": {"HSE06": 1, "r²SCAN": 14}, "largest_force_ev_per_angstrom": 0.018, "relaxed_positions_of_atoms_that_moved_over_0.15_angstrom": {"Al2": [8.34, 10.57, 3.51], "Al8": [-0.23, 8.01, 1.18], "Al9": [9.96, 3.39, 1.06], "Al12": [8.55, 5.98, 2.15], "Al13": [10.13, 0.57, 0.81], "Al15": [7.4, 9.03, 1.18], "Al16": [2.2, 2.62, 1.3], "Al31": [8.46, 5.11, 8.86], "Al32": [4.89, 2.83, 3.04], "Al33": [6.01, 4.4, 5.79], "Al34": [7.77, 2.66, 2.14], "Al37": [0.75, 5.77, 0.07], "O44": [5.6, 4.08, 4.06], "O46": [4.51, 1.18, 3.52], "O48": [6.84, 5.76, 2.15], "O53": [8.2, 2.01, 3.72], "O55": [9.75, 0.89, 8.97], "O57": [9.18, 9.47, 0.32], "O61": [0.9, 3.47, 2.28], "O62": [7.35, 5.58, 10.18], "O71": [3.43, 3.63, 2.5], "O73": [10.09, 6.12, 1.28], "O75": [7.0, 5.82, 7.86], "O78": [4.72, 5.92, -0.04], "O84": [8.77, 4.11, 2.16], "O85": [2.3, 5.48, 0.89], "O86": [8.85, 1.91, 0.97], "O87": [8.46, 7.8, 1.83], "O94": [7.02, -0.06, 2.25], "O97": [10.04, 4.47, 10.24], "O108": [6.07, 2.49, 1.82], "Au110": [6.49, 3.9, 0.39]}}]}